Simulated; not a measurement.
{"formula": "RhGa2Al6", "space_group": "P-62m", "property": "electric field gradients and quadrupole couplings", "method": {"name": "r²SCAN", "program": "dft", "known_error": "In our tests on 74 crystals, 83 quadrupole couplings of various elements lay typically 10% from the measured ones, and within 25% four times in five, though small ones can be far off."}, "notes": ["The gradients are for atoms at rest. Vzz is the tensor's principal value of largest size. A coupling is the size of eQVzz/h, for the isotope's tabulated quadrupole moment Q (Stone, IAEA, INDC(NDS)-0833, 2021). A site's number counts its element's sites in the structure's order."], "caution": "Some of these results are doubtful; see the notes after them.", "structure": {"cell": {"a": 6.909, "c": 3.533}, "sites": [["Rh", "1a", 0, 0, 0], ["Ga", "2d", "1/3", "2/3", 0.5], ["Al", "3f", 0.3729, 0, 0], ["Al", "3g", 0.7396, 0, 0.5]], "relaxed_in": "r²SCAN", "starting_structure": "a calculated one from the Alexandria database"}, "values": {"sites": {"Rh": {"Vzz_1e21_V_per_m2": 8.44, "asymmetry": 0.0}, "Ga": {"Vzz_1e21_V_per_m2": 6.87, "asymmetry": 0.0, "isotope": "69Ga", "quadrupole_coupling_size_MHz": 28.4, "highest_NQR_line_MHz": 14.2}, "Al1": {"Vzz_1e21_V_per_m2": -3.02, "asymmetry": 0.02, "Vzz_axis": "at right angles to c (towards a neighbouring Rh)", "isotope": "27Al", "quadrupole_coupling_size_MHz": 10.7, "highest_NQR_line_MHz": 3.21}, "Al2": {"Vzz_1e21_V_per_m2": 0.46, "asymmetry": 0.3, "Vzz_axis": "at right angles to c", "isotope": "27Al", "quadrupole_coupling_size_MHz": 1.62, "highest_NQR_line_MHz": 0.477}}}, "ground_state": {"method": "r²SCAN", "program": "dft", "energy_above_hull_meV_per_atom": 54, "magnetic_order": "none"}, "notes_on_the_results": {"notes": ["At Al2, a coarser mesh of k-points changes the gradient by 7%.", "By Löwdin's projections, Al1's p orbital along the axis of Vzz holds 0.73 electrons, and the two across it 0.56 each on average; Al2's p orbital along the axis of Vzz holds 0.65 electrons, and the two across it 0.68 each on average. These counts move charge from anions to cations, so they compare only between sites with like neighbours, and to about 0.03 electron. In our tests an imbalance of under 0.2 electron followed the gradient poorly.", "At Rh and Ga, a coarser mesh of k-points may change the gradient by up to a quarter, or by 0.04 × 10²¹ V/m² where it is small."]}, "run_times": {"this_property": ["r²SCAN single point with electric field gradients (9 atoms, 3,312 k-points): 14 s on 16 vCPUs (AMD EPYC).", "r²SCAN single point with electric field gradients (9 atoms, 1,458 k-points): 21 s on 4 vCPUs (AMD EPYC).", "r²SCAN single point (9 atoms, 686 k-points): 16 s on 4 vCPUs (AMD EPYC).", "Together these used 6.2 vCPU-minutes."]}}